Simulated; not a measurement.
{"formula": "Pd8Se2S", "space_group": "C2/m", "property": "optical response and colour of a metal", "method": {"name": "r²SCAN", "program": "dft", "known_error": "In our tests on 21 metals, its reflectance near 633 nm missed the measured one by 4 percentage points in the median, but by 19 to 28 in copper, TiN and AuAl₂, and in an earlier test by 38 in VN."}, "notes": ["The spectrum is that of independent particles, without local fields or spin–orbit coupling. The free electrons' damping isn't calculated, but taken as 0.1 eV. The transitions between bands are smeared by 0.1 eV, and their lifetimes, which would smooth peaks and dips, are left out.", "A reflectance is a flat surface's at normal incidence, and the colour is that of its mirror reflection in daylight. They and ε are means over polarisations. The film is free-standing and has that mean ε, and the sunlight is AM1.5G. The sphere is far smaller than the wavelength, and a value for a range is a mean over photon energy.", "The lowest plasmon is taken as the first energy at which ε₁ rises through zero with an ε₂ under 2, or under 5 if that zero is sharp."], "structure": {"cell": {"a": 14.191, "b": 4.177, "c": 6.378, "beta": 113.49}, "sites": [["Pd", "4i", 0.0824, 0, 0.4278], ["Pd", "4i", 0.1749, 0, 0.974], ["Pd", "4i", 0.3035, 0, 0.6925], ["Pd", "4i", 0.4641, 0, 0.1692], ["Se", "4i", 0.3321, 0, 0.335], ["S", "2a", 0, 0, 0]], "relaxed_in": "r²SCAN", "starting_structure": "a calculated one from the Alexandria database"}, "values": {"unscreened_plasma_energy_of_free_electrons_eV": 3.01, "least_unscreened_plasma_energy_over_polarisations_eV": 2.04, "polarisation_of_plasmon_and_onset": "in the direction in which the crystal conducts best", "lowest_plasmon_eV": null, "interband_onset_eV": null, "reflectance_percent": {"450 nm": 51, "550 nm": 52, "633 nm": 56, "650 nm": 57}, "permittivity_at_633_nm": {"ε1": -2.0, "ε2": 20}, "interband_ε2": {"0.5 eV": 64, "0.75 eV": 45, "1 eV": 41, "1.25 eV": 29, "1.5 eV": 25, "2 eV": 19, "3 eV": 13, "5 eV": 5.4}, "plasmonic_quality_−ε1/ε2_at_633_nm": 0.1, "colour_CIELAB": {"L*": 78, "a*": 1, "b*": 2, "C*": 2}, "sunlight_absorbed_by_an_opaque_piece_percent": 42, "daylight_through_a_10_nm_film_percent": 25, "width_of_hyperbolic_range_eV": 0.0, "absorption_of_a_small_sphere_in_water_um2_per_um3": {"400 to 700 nm": 16, "700 to 1350 nm": 5.0}, "mean_interband_ε2_from_800_to_2500_nm": 39}, "ground_state": {"method": "r²SCAN", "program": "dft", "energy_above_hull_meV_per_atom": 114, "magnetic_order": "none"}, "notes_on_the_results": {"notes": ["The free electrons' plasma energy is 3.01 eV (3.7 at 9° from c, 3.1 along b and 2.0 nearly perpendicular to the bc plane). The plasmon is given for light polarised in the direction in which the crystal conducts best. That polarisation's ε₁ first rises through zero at 5.40 eV, but with an ε₂ of 4.8 that is too damped to count as a plasmon. With such a loss a zero counts only if its width is under a fifth of its energy, and this one's width is 2.68 eV. That polarisation has no plasmon up to 24 eV.", "For light polarised in the direction in which the crystal conducts best, the ε₂ of the transitions between bands is already over 1 at 0.3 eV, the lowest energy that is looked at, so no onset is given.", "At 633 nm, by axis, ε is −4.9 + 17i at 21° from c, −2.3 + 20i along b and 1.3 + 23i at 44° from a. Depending on the polarisation, the reflectance runs from 55 to 57%, a contrast of 2 points.", "The absorption of a small sphere of it in water has no strong, clear peak between 0.5 and 5 eV, but rises to 78 μm² per μm³ by 5 eV. The sphere's plasmon needs ε₁ near −3.5 and a small ε₂.", "From 0.3 eV, the lowest energy that is looked at, to 2.01 eV, ε₁ is negative for one polarisation and positive for another, and that is the widest of several such stretches. But to count as hyperbolic it has to be larger in size than ε₂ in both, and no such range is 0.05 eV wide. Within that stretch it comes nearest at 0.37 eV, where ε is −69 + 127i at 14° from c and 27 + 72i at 37° from a."]}, "run_times": {"this_property": ["r²SCAN single point with independent-particle optics (11 atoms, 384 k-points, 185 bands, k·p interpolation between the k-points): 2.3 min on 16 vCPUs (Intel Xeon)."]}}